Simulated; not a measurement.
{"formula": "La2MnRh4As3", "space_group": "P-4m2", "property": "band gap", "method": {"name": "HSE06, without phonons or spin–orbit coupling", "program": "dft", "known_error": "In our tests HSE06 closed several narrow gaps, of up to 0.3 eV, and an optical one of 0.75 eV. A zero can also be false where the real crystal has a lower symmetry."}, "notes": ["The run keeps the crystal's symmetry, so it could miss a gap that needs orbitals or charges to order.", "The remaining notes are on the crystal's structure and ground state.", "r²SCAN can give a metal moments that are too large, or that the real one lacks, and can choose the wrong order."], "structure": {"cell": {"a": 4.231, "c": 10.294}, "sites": [["La", "2g", 0, 0.5, 0.2499], ["Mn", "1a", 0, 0, 0], ["Rh", "1c", 0.5, 0.5, 0.5], ["Rh", "1d", 0, 0, 0.5], ["Rh", "2g", 0, 0.5, 0.8724], ["As", "1b", 0.5, 0.5, 0], ["As", "2g", 0, 0.5, 0.635]], "relaxed_in": "r²SCAN", "starting_structure": "a calculated one from the Alexandria database"}, "values": {"band_gap_eV": 0.0}, "ground_state": {"method": "r²SCAN", "program": "dft", "energy_above_hull_meV_per_atom": 31, "band_gap_eV": 0.0, "magnetic_order": "antiferromagnetic"}, "run_times": {"this_property": ["HSE06 single point with band energies (20 atoms, 75 k-points, bands at 9 k-points, spin-polarised): 21 min on 32 vCPUs (AMD EPYC).", "HSE06 single point (20 atoms, 75 k-points, spin-polarised): 28 min on 16 vCPUs (AMD EPYC).", "Together these used 18 vCPU-hours."]}}